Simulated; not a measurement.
{"formula": "MgHfIn", "space_group": "P6_3/mmc", "property": "optical response and colour of a metal", "method": {"name": "r²SCAN", "program": "dft", "known_error": "In our tests on 21 metals, its reflectance near 633 nm missed the measured one by 4 percentage points in the median, but by 19 to 28 in copper, TiN and AuAl₂, and in an earlier test by 38 in VN."}, "notes": ["The spectrum is that of independent particles, without local fields or spin–orbit coupling. The free electrons' damping isn't calculated, but taken as 0.1 eV. The transitions between bands are smeared by 0.1 eV, and their lifetimes, which would smooth peaks and dips, are left out.", "A reflectance is a flat surface's at normal incidence, and the colour is that of its mirror reflection in daylight. They and ε are means over polarisations. The film is free-standing and has that mean ε, and the sunlight is AM1.5G. The sphere is far smaller than the wavelength, and a value for a range is a mean over photon energy. The dip is the lowest clear local minimum from 390 to 750 nm, and its place is only rough.", "The lowest plasmon is taken as the first energy at which ε₁ rises through zero with an ε₂ under 2, or under 5 if that zero is sharp. The strongest peak of energy loss can lie far higher. Over 8 eV ε₁ often grazes zero, so the plasmon can be many eV wide, and another zero could have counted. Its energy hasn't been tested against measurement."], "structure": {"cell": {"a": 4.807, "c": 6.309}, "sites": [["Mg", "2c", "1/3", "2/3", 0.25], ["Hf", "2a", 0, 0, 0], ["In", "2d", "1/3", "2/3", 0.75]], "relaxed_in": "r²SCAN", "starting_structure": "a calculated one from the Alexandria database"}, "values": {"unscreened_plasma_energy_of_free_electrons_eV": 3.44, "least_unscreened_plasma_energy_over_polarisations_eV": 2.18, "polarisation_of_plasmon_and_onset": "along c", "lowest_plasmon_eV": 13.1, "interband_onset_eV": null, "reflectance_percent": {"450 nm": 54, "550 nm": 55, "633 nm": 50, "650 nm": 49}, "permittivity_at_633_nm": {"ε1": 8.2, "ε2": 21}, "dip_in_reflectance": {"wavelength_nm": 660, "reflectance_percent": 49}, "interband_ε2": {"0.5 eV": 25, "0.75 eV": 37, "1 eV": 32, "1.25 eV": 27, "1.5 eV": 23, "2 eV": 22, "3 eV": 13, "5 eV": 11}, "colour_CIELAB": {"L*": 79, "a*": -3, "b*": 1, "C*": 3}, "sunlight_absorbed_by_an_opaque_piece_percent": 45, "daylight_through_a_10_nm_film_percent": 19, "width_of_hyperbolic_range_eV": 0.0, "absorption_of_a_small_sphere_in_water_um2_per_um3": {"400 to 700 nm": 14, "700 to 1350 nm": 5.3}, "mean_interband_ε2_from_800_to_2500_nm": 29}, "ground_state": {"method": "r²SCAN", "program": "dft", "energy_above_hull_meV_per_atom": 20, "magnetic_order": "none"}, "notes_on_the_results": {"notes": ["The free electrons' plasma energy is 3.44 eV (2.2 across c and 5.1 along c). The plasmon is given for light polarised along c, where the crystal conducts best. That polarisation's ε₁ first rises through zero at 1.59 eV, but with an ε₂ of 17 that is too damped to count as a plasmon. The lowest zero that is sharp, or has little loss, is the plasmon at 13.10 eV.", "Up to 8 eV, the mean ε₂ of the transitions between bands has local peaks of 37 at 0.8 eV, 25 at 2.2 eV and 16 at 4.1 eV. For light polarised along c, the ε₂ of the transitions between bands is already over 1 at 0.3 eV, the lowest energy that is looked at, so no onset is given. A clear window, in which it stays under 1 just above the plasmon, is looked for only where the plasmon lies under 5 eV.", "Between 0.5 and 5 eV, a small sphere of it in water absorbs with its most prominent peak at 3.52 eV, where its cross-section for each volume is 34 μm² per μm³ and ε is −0.90 + 9.4i for the polarisation that absorbs most. By 5 eV that cross-section has risen further, to 49. The sphere's plasmon needs ε₁ near −3.5 and a small ε₂.", "From 0.3 eV, the lowest energy that is looked at, to 1.58 eV, ε₁ is negative for one polarisation and positive for another, and that is the widest of several such stretches. But to count as hyperbolic it has to be larger in size than ε₂ in both, and no such range is 0.05 eV wide. Within that stretch it comes nearest at 0.62 eV, where ε is 24 + 36i across c and −18 + 28i along c."]}, "run_times": {"this_property": ["r²SCAN single point with independent-particle optics (6 atoms, 567 k-points, 97 bands, k·p interpolation between the k-points): 43 s on 4 vCPUs (AMD EPYC)."]}}